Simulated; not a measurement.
{"formula": "HfMnRh2", "space_group": "Fm-3m", "property": "magnetic ground state among collinear orders", "method": {"name": "r²SCAN", "program": "dft", "known_error": "On metals of V to Ni other than oxides and halides in our tests, it told rightly whether a magnet has a net moment or is an antiferromagnet in 82 of 96, made strong magnets' net moments 14% too large on average, and gave moments to 13 of 22 that have no magnetic order. Its competing phases and elements may have used any of our builds. Put on one zero, their energies agreed within 0.13 meV per atom in nine of ten, but about one magnetic run in fifty ended in another state."}, "notes": ["The moments are spins alone, and a site's is that within a sphere whose radius is about 0.4 of its atom's shortest bond.", "The values with spin–orbit coupling rest on a further run, with no atom moved and the spins started along c. All the others leave it out.", "The polarisation is averaged over about 0.1 eV.", "Moments that are too large can reverse the polarisation's sign, as they do in iron.", "In our tests r²SCAN made most magnetic metals' net moments too large, a few by over half. A weak moment can be several times too large, and even a large one may not be real."], "caution": "Some of these results are doubtful; see the notes after them.", "structure": {"cell": {"a": 6.301}, "sites": [["Hf", "4a", 0, 0, 0], ["Mn", "4b", 0.5, 0.5, 0.5], ["Rh", "8c", 0.25, 0.25, 0.25]], "relaxed_in": "r²SCAN", "starting_structure": "a calculated one from the Open Quantum Materials Database"}, "values": {"magnetic_order": "ferromagnetic", "kind_of_order_is_decided_in_this_method": true, "net_moment_μB_per_formula_unit": 4.85, "magnetisation_T": 0.9, "site_moments_μB": {"Hf": -0.03, "Mn": 4.1, "Rh": 0.4}, "spin_polarisation_at_fermi_level_percent": 6, "with_spin_orbit": {"sizes_of_spin_moments_μB": {"Mn": 4.1, "Rh": 0.4}, "net_spin_moment_μB_per_formula_unit": 4.85}, "without_it_on_the_same_k_points": {"sizes_of_spin_moments_μB": {"Mn": 4.1, "Rh": 0.4}, "net_spin_moment_μB_per_formula_unit": 4.85}, "list_of_orders": [{"order": "parallel spins", "energy_meV_per_magnetic_atom": 0}, {"order": "spins opposed in 1/4 of the Mn–Mn pairs at 4.46 Å and half at 6.30 Å", "energy_meV_per_magnetic_atom": 38}, {"order": "spins opposed in half of the Mn–Mn pairs at 4.46 Å and all at 6.30 Å", "energy_meV_per_magnetic_atom": 80}, {"order": "spins opposed in 2/3 of the Mn–Mn pairs at 4.46 Å and none at 6.30 Å", "energy_meV_per_magnetic_atom": 82}]}, "ground_state": {"method": "r²SCAN", "program": "dft", "energy_above_hull_meV_per_atom": 0}, "notes_on_the_results": {"notes": ["By their coarse meshes of k-points, the list's energies can be several meV off.", "This is the lowest state found from six collinear starts. The list's distances and energies, per Mn, are from rougher runs with fewer k-points, on the structure relaxed from parallel spins. With the two compared states relaxed and with the full k-points, the best other state of short period (spins opposed in half of the pairs at 4.46 Å and all at 6.30 Å) lies 80 meV per Mn higher. An order that turns over less often, as with two layers up and two down, or unevenly, as with one spin in four, lies closer to parallel spins, at +38 meV per Mn in the rougher runs, but isn't counted as the best other state. The list leaves out further states, from +88 up.", "Spin–orbit coupling takes the ground state's density of states at the Fermi level from 0.26 to 0.19 per eV per atom."]}}